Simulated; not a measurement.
{"formula": "Mn2NbTe3", "space_group": "P2_1/m", "property": "orbital make-up of the electronic states", "method": {"name": "r²SCAN+rVV10, with Löwdin's projections of the states", "program": "our DFT code", "known_error": "In our tests on 61 crystals, our DFT code and VASP agreed within 0.05 eV on a centre and 1 point on a share nine times in ten, but another choice of orbitals often changes a share by 10 to 60% of itself, and typically moves a centre by 0.1 eV, or by 0.3 for an early metal's d and 0.7 for a metal's p."}, "notes": ["Our DFT code projects the states on free atoms' orbitals, made orthogonal by Löwdin's method, and our own script averages over energy, so counts and shares are approximate.", "A shell's centre is the mean energy of the middle 80% of its filled states, over all its element's atoms, and its marks are the means around their 10% and 90% points. Its count includes its share of the bonds, so a formally empty shell has one too.", "Energies are from the valence-band top, and states are counted down to −12 eV, or −17 for Nb 4d, Te 5s and Te 5p. A shell may have gaps between its marks, so its centre is a mean and needn't be a level. Weight in a distant band can pull a mark far out, and the centre too.", "The shares of the highest filled and the lowest empty state are means over any states that are degenerate with them. Those within 0.3 eV can differ, since a flatter band nearby can outweigh that state.", "The rest of the states lies in shells that aren't named, such as most elements' outer s, or in no orbital, as between the atoms. Most metals' empty p shells aren't projected on, so their neighbours' counts and shares take in part of that weight.", "These states are calculated without spin–orbit coupling, which would split Te 5p, and could mix or swap the make-up of the band edges.", "The remaining notes are on the crystal's structure and ground state.", "The ground state's band edges weren't searched for again with spin–orbit coupling, so its gap with that may be too wide. The ground state's two gaps alone don't show whether spin–orbit coupling has inverted the bands.", "r²SCAN+rVV10 can choose the wrong magnetic order, or give one to a crystal that really has none."], "caution": "The crystal's structure or ground state is in some doubt; see the notes after the results.", "structure": {"cell": {"a": 7.523, "b": 4.209, "c": 10.45, "beta": 104.65}, "sites": [["Mn", "2e", 0.0641, 0.25, 0.4255], ["Mn", "2e", 0.6113, 0.25, 0.0885], ["Nb", "2e", 0.1567, 0.25, 0.6909], ["Te", "2e", 0.5452, 0.25, 0.8205], ["Te", "2e", 0.7232, 0.25, 0.4803], ["Te", "2e", 0.9777, 0.25, 0.1638]], "relaxed_in": "r²SCAN+rVV10", "starting_structure": "a calculated one from the Alexandria database"}, "values": {"filled_shells": {"Mn 3d": {"electrons_per_atom": 5.6, "centre_eV": -3.34, "lower_mark_eV": -4.7, "upper_mark_eV": -1.5}, "Nb 4d": {"electrons_per_atom": 4.3, "centre_eV": -2.47, "lower_mark_eV": -6.0, "upper_mark_eV": -0.8}, "Te 5s": {"electrons_per_atom": 1.8, "centre_eV": -11.76, "lower_mark_eV": -12.4, "upper_mark_eV": -8.1}, "Te 5p": {"electrons_per_atom": 4.5, "centre_eV": -3.3, "lower_mark_eV": -5.2, "upper_mark_eV": -1.3}}, "shares_within_0.3_eV_of_the_valence_band_top_percent": {"Te 5p": 48, "Nb 4d": 28, "Mn 3d": 20, "Te 5s": 1, "the rest": 3}, "shares_within_0.3_eV_of_the_conduction_band_bottom_percent": {"Mn 3d": 53, "Nb 4d": 26, "Te 5p": 10, "Te 5s": 1, "the rest": 11}, "shares_of_the_highest_filled_state_percent": {"Te 5p": 71, "Mn 3d": 23, "Nb 4d": 3, "the rest": 2}, "shares_of_the_lowest_empty_state_percent": {"Mn 3d": 56, "Nb 4d": 26, "Te 5p": 7, "Te 5s": 1, "the rest": 11}}, "ground_state": {"method": "r²SCAN+rVV10", "program": "our DFT code", "energy_above_hull_meV_per_atom": 93, "magnetic_order": "antiferromagnetic"}, "notes_on_the_results": {"notes": ["The remaining notes are on the crystal's structure and ground state.", "Calculated moments can open a gap as narrow as this crystal's in one that is really a metal, as r²SCAN's do in TaSe₂, though a real gap may also be wider."]}, "run_times": {"this_property": ["Our DFT code, r²SCAN+rVV10 single point with density of states (24 atoms, 63 k-points, 312-point k-mesh for the density of states, spin-polarised): 5.0 min on 16 vCPUs (AMD EPYC)."]}}